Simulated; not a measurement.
{"material": "amorphous SiO₂/largely crystalline HfO₂ with an oxide layer of 75% Pm and 25% Pb", "family": "dipole layers between amorphous silica and largely crystalline hafnia", "design": {"dopant": "Pm", "codopant": "Pb", "share": 25}, "added_cations_1e14_per_cm2": {"Pb": 1.81, "Pm": 5.44}, "method": "Learned potentials made this structure. NEP89 quenched the two films, and PET-MAD relaxed them, and then, with every mass set to 25 u, melted the middle of the stack at 5000 K, held it at 3200 K for 4.5 ps, cooled it to 1400 K in 9 ps and then to 100 K, and relaxed it. r²SCAN in our DFT code at 500 eV (PAW, Γ point, dipole correction) then relaxed it for up to 12 steps, towards 0.12 eV/Å. Atoms tagged 0 stayed where the potentials put them, and those tagged 2 moved as one body. The undoped stacks' and crystalline oxides' values were calculated beforehand in our DFT code, with the same PAW files. A threshold shift is the vacuum step of a blank, which is the same stack with a layer of HfO₂, less this stack's. The learned potential is poor for open 4f shells, so it melted La in place of Pm, and only the DFT relaxation tells the two apart. There Pm is trivalent, with its 4f electrons held in the core, so their levels are left out of the gap.", "check_against_measurements": "This method missed its check: for six elements, differences between mean shifts were 0.32 V off, where 0.25 was allowed and predicting no change gives 0.44. That supports a large change's direction, and not its size. The other quantities are unchecked. No measured shift was compared for Pb. No measured shift was compared for Pm.", "limits": "There is no silicon channel, gate metal or fixed charge, and the layer was put at the interface by hand. The potentials have no explicit long-range electrostatics. PET-MAD's energies favour large dipoles more than r²SCAN's do, so it probably exaggerates differences between layers. The slab's free faces can set its gap. The melt's height is fixed by an assumed volume for each oxide, which the added thickness mostly repeats.", "note": "This is one small glass. Its step scatters from glass to glass by 0.6 to 1.2 V, depending on the layer, so only the mean of many is a prediction. A state's shares are as our DFT code divides it among the atoms, and another division would give other shares.", "caution": "Some of these results are doubtful; see the notes after them.", "zero_of_the_shifts": "The blank only adds HfO₂ to HfO₂, which should shift nothing, yet its vacuum step lies 0.26 ± 0.05 V from that of the stack with no layer, for an unknown cause. So the zero of these shifts is unsure by about that much, and those from the blank were mostly more negative than the measured ones.", "threshold_shift_of_all_cells_V": {"mean": -0.621, "standard_error": 0.069, "cells": 128, "mean_from_the_stack_with_no_layer": -0.356}, "r2SCAN": {"vacuum_step_hafnia_less_silica_eV": -1.158, "slab_gap_eV": 3.914, "highest_filled_state_shares": {"O": 0.83, "Si": 0.0, "Hf": 0.04, "Pm": 0.01, "Pb": 0.13}, "lowest_empty_state_shares": {"O": 0.41, "Si": 0.01, "Hf": 0.27, "Pm": 0.03, "Pb": 0.29}, "threshold_shift_V": -0.532, "largest_force_left_eV_per_angstrom": 0.564, "dopants": {"Pb": {"effective_coordination_number": 3.3, "oxygen_bond_angstrom": 2.3, "share_of_its_oxygens_on_Si": 0.25, "share_of_its_oxygens_on_Hf": 0.88}, "Pm": {"effective_coordination_number": 5.57, "oxygen_bond_angstrom": 2.374, "share_of_its_oxygens_on_Si": 0.39, "share_of_its_oxygens_on_Hf": 0.74}}, "Si_O_Si_bridges": 41, "oxygens_on_one_Si": 14, "O_O_bonds": 0}, "structure_from_the_learned_potentials": {"cell_angstrom": [10.5, 10.5, 29.0], "elements": "O O O O O O O O O Si O O Si Si O Si Si Si O O O O O O O Si O O O O O Si O O O O O O O O O O Si Si Si O Si O O O Si O O O Si Si O O Si Si Si O Si O Si Si O O Si O Si Si O Hf O O O O O O O Hf Hf O O O Hf Hf O Hf O O O Hf Hf O Hf O O O Hf O O O O O O Hf O O O O Hf O O Hf O Hf Hf O O O O Hf O Hf O O O O O Hf O Hf Hf O Hf Hf O Hf O Hf O O O O O Pm O Pm O O Pm O O Pb O Pb O Pm Pm O Pm", "tags": "1001000100101011101011011101100011011110001100100000001011101111101100002221211212211121211222111111121212112122211111221221121112222212212221221111111111111111111", "positions_angstrom": [[2.832, 1.643, 10.32], [7.977, 2.748, 6.731], [0.426, 9.484, 7.313], [2.466, 6.262, 12.561], [2.584, 2.646, 5.603], [4.185, 0.449, 6.064], [9.515, 9.741, 5.126], [1.742, 6.195, 9.747], [2.039, 4.202, 7.629], [7.746, 1.691, 7.926], [9.462, 0.483, 12.055], [6.371, 1.012, 7.469], [2.186, 0.614, 9.222], [0.568, 9.525, 5.687], [6.188, 2.779, 11.65], [5.194, 4.689, 9.367], [1.659, 5.623, 11.269], [9.56, 9.828, 8.101], [5.339, 0.569, 10.181], [1.297, 8.131, 5.189], [8.729, 6.368, 9.754], [3.09, 9.819, 9.294], [8.597, 4.931, 5.489], [8.838, 7.444, 11.926], [7.422, 2.126, 9.454], [2.174, 2.741, 11.319], [0.085, 3.268, 6.101], [8.06, 4.77, 11.765], [5.54, 5.242, 10.884], [8.351, 9.051, 7.345], [9.152, 0.88, 7.931], [5.559, 10.349, 6.722], [2.965, 2.484, 12.695], [0.12, 5.476, 11.717], [2.138, 6.81, 7.365], [1.397, 0.166, 12.315], [9.491, 9.001, 9.557], [5.985, 9.847, 13.132], [2.45, 4.244, 10.916], [9.245, 4.48, 8.073], [2.243, 1.184, 7.756], [7.773, 6.522, 7.44], [9.178, 5.848, 12.364], [2.45, 5.782, 14.176], [9.147, 3.828, 6.565], [1.614, 5.299, 5.306], [6.933, 9.734, 14.458], [8.038, 7.598, 5.104], [1.598, 0.23, 5.354], [6.657, 4.666, 8.7], [1.607, 3.85, 6.111], [4.051, 5.562, 8.623], [10.165, 6.702, 6.469], [6.602, 9.758, 5.582], [5.957, 2.08, 10.156], [1.216, 6.734, 6.03], [0.654, 0.396, 9.732], [6.034, 5.11, 13.317], [4.701, 9.623, 9.532], [2.69, 1.112, 6.186], [6.49, 4.371, 11.978], [3.631, 4.679, 14.561], [8.552, 7.901, 10.305], [4.569, 8.726, 10.879], [0.298, 0.828, 11.275], [8.066, 5.465, 8.621], [4.884, 3.093, 9.438], [7.031, 8.339, 10.35], [8.619, 6.443, 6.068], [5.19, 9.317, 7.954], [2.451, 5.576, 8.378], [8.099, 9.102, 5.733], [5.49, 3.77, 22.079], [4.02, 7.27, 23.466], [2.724, 2.023, 23.841], [1.368, 5.778, 20.113], [5.167, 9.02, 23.892], [8.6, 7.158, 18.006], [7.556, 3.543, 18.122], [8.02, 3.771, 21.889], [7.552, 3.296, 15.305], [6.606, 5.52, 22.37], [1.356, 2.023, 22.367], [3.982, 8.959, 19.327], [10.379, 4.108, 18.377], [3.855, 5.501, 19.158], [1.357, 9.022, 22.364], [8.724, 3.581, 19.699], [10.418, 2.02, 23.893], [7.758, 0.298, 19.811], [6.807, 8.15, 14.878], [2.725, 9.025, 23.839], [2.724, 5.526, 23.84], [4.02, 0.27, 23.469], [1.972, 8.623, 16.319], [6.9, 2.187, 20.318], [10.454, 6.204, 18.437], [3.888, 1.676, 18.964], [9.21, 5.654, 20.014], [2.386, 2.834, 16.696], [3.68, 1.28, 16.908], [2.77, 7.272, 21.882], [9.195, 1.334, 16.681], [5.165, 5.519, 23.892], [1.107, 9.386, 14.642], [7.974, 5.523, 23.846], [10.348, 5.966, 16.471], [10.396, 0.24, 13.907], [0.24, 3.772, 22.08], [9.337, 1.685, 19.417], [0.241, 7.272, 22.079], [10.418, 9.022, 23.892], [9.271, 7.271, 23.472], [1.586, 8.991, 20.283], [8.587, 9.907, 14.379], [2.386, 2.949, 14.648], [9.11, 5.83, 13.969], [10.272, 0.261, 17.996], [4.019, 3.769, 23.47], [8.02, 0.272, 21.887], [1.766, 7.324, 17.988], [7.976, 2.023, 23.847], [8.022, 7.27, 21.888], [2.72, 0.11, 19.802], [1.818, 0.317, 17.922], [6.607, 2.022, 22.372], [6.846, 8.931, 20.235], [6.601, 0.432, 18.171], [9.221, 9.623, 19.19], [2.77, 0.272, 21.883], [5.492, 0.272, 22.08], [9.273, 0.27, 23.47], [0.241, 0.272, 22.076], [1.355, 5.523, 22.366], [2.868, 7.202, 19.704], [5.167, 2.021, 23.896], [6.608, 9.021, 22.369], [7.18, 1.83, 16.639], [5.494, 7.271, 22.079], [9.27, 3.771, 23.473], [7.976, 9.024, 23.845], [7.783, 7.096, 19.822], [2.767, 3.772, 21.885], [10.417, 5.522, 23.894], [2.524, 7.078, 15.123], [6.592, 5.58, 20.181], [0.584, 2.451, 11.324], [2.061, 3.642, 19.173], [5.24, 2.633, 16.851], [6.012, 7.604, 12.209], [1.226, 4.696, 14.342], [0.536, 2.038, 14.509], [9.074, 7.687, 15.584], [0.018, 9.086, 16.885], [6.426, 0.325, 15.529], [5.585, 8.901, 17.71], [3.715, 9.668, 16.575], [5.827, 4.852, 15.487], [1.522, 1.785, 20.287], [9.78, 3.911, 15.656], [5.412, 3.686, 19.171], [3.522, 1.261, 14.842], [3.795, 0.244, 12.742]]}, "structure_after_r2SCAN": {"cell_angstrom": [10.5, 10.5, 29.0], "elements": "O O O O O O O O O Si O O Si Si O Si Si Si O O O O O O O Si O O O O O Si O O O O O O O O O O Si Si Si O Si O O O Si O O O Si Si O O Si Si Si O Si O Si Si O O Si O Si Si O Hf O O O O O O O Hf Hf O O O Hf Hf O Hf O O O Hf Hf O Hf O O O Hf O O O O O O Hf O O O O Hf O O Hf O Hf Hf O O O O Hf O Hf O O O O O Hf O Hf Hf O Hf Hf O Hf O Hf O O O O O Pm O Pm O O Pm O O Pb O Pb O Pm Pm O Pm", "tags": "1001000100101011101011011101100011011110001100100000001011101111101100002221211212211121211222111111121212112122211111221221121112222212212221221111111111111111111", "positions_angstrom": [[2.781, 1.517, 10.265], [7.977, 2.748, 6.731], [0.426, 9.484, 7.313], [2.464, 6.029, 12.545], [2.584, 2.646, 5.603], [4.185, 0.449, 6.064], [9.515, 9.741, 5.126], [1.771, 6.102, 9.773], [2.039, 4.202, 7.629], [7.746, 1.691, 7.926], [9.503, 0.216, 12.171], [6.371, 1.012, 7.469], [2.126, 0.508, 9.178], [0.568, 9.525, 5.687], [6.111, 2.725, 11.614], [5.174, 4.646, 9.323], [1.627, 5.457, 11.248], [9.56, 9.828, 8.101], [5.288, 0.517, 10.139], [1.297, 8.131, 5.189], [8.805, 6.344, 9.722], [3.03, 9.709, 9.195], [8.597, 4.931, 5.489], [8.699, 7.372, 11.874], [7.391, 2.093, 9.458], [2.141, 2.528, 11.348], [0.085, 3.268, 6.101], [7.978, 4.685, 11.612], [5.451, 5.185, 10.852], [8.351, 9.051, 7.345], [9.152, 0.88, 7.931], [5.559, 10.349, 6.722], [2.968, 2.164, 12.676], [0.064, 5.405, 11.635], [2.138, 6.81, 7.365], [1.421, -0.192, 12.141], [9.419, 8.991, 9.555], [5.989, 9.491, 13.025], [2.332, 4.042, 10.924], [9.245, 4.48, 8.073], [2.243, 1.184, 7.756], [7.773, 6.522, 7.44], [9.091, 5.777, 12.189], [2.415, 5.41, 14.102], [9.147, 3.828, 6.565], [1.614, 5.299, 5.306], [7.012, 9.36, 14.3], [8.038, 7.598, 5.104], [1.598, 0.23, 5.354], [6.657, 4.666, 8.7], [1.607, 3.85, 6.111], [4.051, 5.562, 8.623], [10.165, 6.702, 6.469], [6.602, 9.758, 5.582], [5.9, 2.022, 10.122], [1.216, 6.734, 6.03], [0.58, 0.31, 9.674], [6.007, 5.079, 13.253], [4.634, 9.581, 9.514], [2.69, 1.112, 6.186], [6.41, 4.306, 11.918], [3.605, 4.337, 14.546], [8.485, 7.863, 10.247], [4.492, 8.686, 10.867], [0.268, 0.596, 11.287], [8.066, 5.465, 8.621], [4.867, 3.05, 9.364], [6.937, 8.159, 10.19], [8.619, 6.443, 6.068], [5.19, 9.317, 7.954], [2.451, 5.576, 8.378], [8.099, 9.102, 5.733], [5.28, 3.111, 21.751], [3.811, 6.612, 23.139], [2.515, 1.365, 23.514], [1.197, 5.115, 19.839], [4.957, 8.361, 23.564], [8.55, 6.597, 17.773], [7.442, 3.056, 17.966], [7.81, 3.113, 21.561], [7.375, 3.042, 15.036], [6.397, 4.861, 22.042], [1.146, 1.365, 22.039], [3.788, 8.279, 19.018], [10.321, 3.389, 18.337], [3.649, 4.85, 18.865], [1.147, 8.363, 22.036], [8.643, 2.975, 19.496], [10.208, 1.361, 23.565], [7.534, -0.298, 19.416], [6.76, 7.802, 14.816], [2.516, 8.366, 23.511], [2.514, 4.868, 23.512], [3.81, -0.388, 23.141], [1.984, 8.382, 16.119], [6.672, 1.513, 20.01], [10.308, 5.472, 18.177], [3.745, 1.148, 18.839], [9.027, 5.04, 19.758], [2.408, 2.296, 16.683], [3.866, 0.803, 16.795], [2.56, 6.613, 21.554], [9.15, 1.124, 16.345], [4.955, 4.861, 23.564], [1.892, 9.318, 14.334], [7.765, 4.864, 23.518], [10.039, 5.194, 16.231], [10.558, -0.283, 13.942], [0.03, 3.114, 21.752], [9.132, 1.043, 19.15], [0.031, 6.614, 21.751], [10.209, 8.363, 23.564], [9.061, 6.613, 23.144], [1.378, 8.374, 19.978], [8.667, 9.33, 14.208], [2.413, 2.552, 14.666], [9.051, 5.624, 13.794], [10.14, -0.03, 17.633], [3.809, 3.111, 23.142], [7.811, -0.387, 21.56], [1.415, 6.816, 17.745], [7.767, 1.365, 23.519], [7.812, 6.612, 21.56], [2.542, -0.545, 19.495], [1.72, -0.433, 17.584], [6.398, 1.364, 22.044], [6.749, 8.31, 19.9], [6.27, -0.077, 17.858], [8.914, 9.171, 18.329], [2.56, -0.386, 21.555], [5.282, -0.386, 21.752], [9.063, -0.388, 23.143], [0.032, -0.387, 21.748], [1.146, 4.865, 22.038], [2.65, 6.544, 19.367], [4.957, 1.362, 23.569], [6.398, 8.363, 22.041], [7.154, 1.59, 16.382], [5.284, 6.612, 21.751], [9.06, 3.112, 23.146], [7.766, 8.366, 23.517], [7.585, 6.436, 19.514], [2.558, 3.114, 21.557], [10.208, 4.864, 23.566], [2.349, 6.655, 15.099], [6.371, 4.96, 19.886], [0.553, 2.216, 11.431], [1.976, 3.003, 18.961], [5.221, 2.309, 16.753], [5.958, 7.45, 12.054], [1.236, 4.269, 14.109], [0.59, 1.587, 14.438], [8.899, 7.22, 15.555], [-0.041, 8.967, 16.012], [6.573, 0.069, 15.265], [5.511, 8.283, 17.469], [3.841, 9.242, 16.388], [5.756, 4.659, 15.408], [1.265, 1.075, 19.903], [9.629, 3.556, 14.853], [5.301, 3.104, 18.97], [3.695, 1.001, 14.772], [3.646, -0.141, 12.8]]}, "notes_on_the_results": {"known_limit": "Where our DFT code holds a lanthanide's 4f shell in the core, it uses pslibrary's PAW files with an added f projector. That projector was set by agreement with VASP, so a repeat in VASP isn't wholly independent. "}, "run_times": ["melt and quench of 2 cells with the learned potential PET-MAD, 64 runs (163 atoms): 2,333 to 4,987 s each on 4 vCPUs (AMD EPYC, Intel Xeon).", "r²SCAN relaxation in our DFT code, 128 runs (163 atoms): 156 to 1,598 s each on 16 vCPUs (AMD EPYC, Intel Xeon).", "HSE06 single point in our DFT code, 4 runs (163 atoms): 1,265 to 1,348 s each on 16 vCPUs (AMD EPYC, Intel Xeon)."]}